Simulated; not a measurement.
{"formula": "TmOI", "space_group": "P4/nmm", "property": "point defect", "of": {"defect": "interstitial Tm"}, "method": {"name": "HSE06 supercell at one k-point, with the atoms held where r²SCAN+rVV10 left them after a search in PBEsol, and corrected for its size, with the 4f electrons of Tm held in the core, as many as Tm³⁺ has", "program": "VASP 6.6.1, with our DFT code for the band gap and the permittivities, and pydefect 0.10.1 for the correction", "known_error": "This sort of defect wasn't checked systematically, but donors' levels deeper than 0.1 eV were 0.3 eV from measured ones on average, and anion vacancies' 0.5 eV; any level at which the 4f shell of Tm gains or loses an electron is missing, and so is any charge that needs one."}, "notes": ["Charges from +3 to −1 were calculated, in a supercell of 48 atoms whose images lie 10.9 Å apart. There, at one mean-value k-point, away from Γ, VASP relaxed 18 defect structures with PBEsol, and then, with r²SCAN+rVV10, the best at each charge that the defect held. A relaxation stops, often at its first step in the second functional, once it is predicted to gain under 4 meV more in the first or 8 meV in the second, and that gain is counted. One that runs out of steps may have up to 50 meV left. The size correction (after Kumagai and Oba) uses a static permittivity of 5.8 to 15.6 by axis.", "Each charge's spin was chosen at a k-point that splits degenerate levels, and in PBEsol unless another came close there, so a higher one may be the true one. Only its likeliest places were calculated, so a lower one may have been missed. Only the nearest neighbours are listed, so longer bonds may be left out.", "The remaining notes are on the crystal's structure and ground state.", "Tm is calculated as trivalent, with its 4f electrons held in the core, so their moment and levels are left out. Its PAW file is pslibrary's, regenerated with an added f projector that was set by agreement with VASP.", "Tm's empty 4f level may really lie below the conduction band, and narrow the gap.", "The gap in r²SCAN+rVV10 is usually too narrow, unless a real 4f level lies inside it.", "With spin–orbit coupling a gap in r²SCAN+rVV10 is usually too narrow, so it needn't be nearer the real one than the gap without.", "The ground state's values with spin–orbit coupling are our DFT code's without it, plus the changes that VASP finds in r²SCAN, since our DFT code can't add it with our PAW files that hold 4f electrons in the core."], "caution": "Some of these results are doubtful; see the notes after them.", "values": {"host_band_gap_eV": 4.27, "stable_charges": [3, 2, 1, 0, -1], "transition_levels": [{"charges": "+3/+2", "above_valence_band_eV": 1.6, "below_conduction_band_eV": 2.68}, {"charges": "+2/+1", "above_valence_band_eV": 2.97, "below_conduction_band_eV": 1.31}, {"charges": "+1/0", "above_valence_band_eV": 3.39, "below_conduction_band_eV": 0.88}, {"charges": "0/-1", "above_valence_band_eV": 3.8, "below_conduction_band_eV": 0.47}]}, "structure": {"origin_choice": 2, "cell": {"a": 3.85, "c": 9.156}, "sites": [["Tm", "2c", 0.25, 0.25, 0.1155], ["O", "2a", 0.75, 0.25, 0], ["I", "2c", 0.25, 0.25, 0.6786]], "relaxed_in": "r²SCAN+rVV10", "starting_structure": "a measured one from the Crystallography Open Database"}, "ground_state": {"method": "r²SCAN+rVV10", "program": "our DFT code", "energy_above_hull_meV_per_atom": 0, "magnetic_order_without_4f_moments": "none"}, "notes_on_the_results": {"notes": ["VASP then ran HSE06 on five of the defect's structures and on the perfect cell, with the atoms held. Those are the states that were stable in r²SCAN or might become so, and the hybrid hasn't tested any other charge. The valence-band top is the perfect cell's highest level, moved by r²SCAN's step from its k-point to the true top, and the gap of 4.3 eV is HSE06's by our DFT code. These values leave out spin–orbit coupling, which narrows the ground state's gap by 0.22 eV. The 4f electrons of Tm are held in the core, so any band edge, level or trapping that they would bring is left out.", "As the Fermi level rises through the gap, the defect's charge goes from +3 to +2, then +1, then 0, then −1. (+3/+2) lies 1.60 eV above the valence-band top and 2.68 eV below the conduction-band bottom. (+2/+1) lies 2.97 eV above the valence-band top and 1.31 eV below the conduction-band bottom. (+1/0) lies 3.39 eV above the valence-band top and 0.88 eV below the conduction-band bottom. (0/−1) lies 3.80 eV above the valence-band top and 0.47 eV below the conduction-band bottom.", "Counting from the valence-band top, the study from r²SCAN+rVV10's energies, in the same gap, has (+3/+2) at 1.62 eV; (+2/+1) at 2.94 eV; (+1/0) at 3.33 eV; (0/−1) at 3.75 eV.", "At a charge of +3, it has 5 I at 2.69 to 2.90 Å and 1 Tm at 3.27 Å. At a charge of +2, with one unpaired electron and 91% of the atoms' spin on two Tm, it has 5 I at 2.73 to 3.23 Å, and 2 I atoms have moved 0.6 to 0.8 Å away from it. At a charge of +1, with two unpaired electrons and 55% of the atoms' spin on one Tm, it has 5 I at 2.74 to 3.14 Å and 1 Tm at 3.28 Å, and one I atom has moved 1.1 Å away from it. At a charge of 0, with three unpaired electrons and 47% of the atoms' spin on one Tm, it has 4 I at 2.79 to 2.92 Å. At a charge of −1, with four unpaired electrons and 42% of the atoms' spin on one Tm, it has 4 I at 2.88 Å.", "HSE06 often makes so wide a gap too narrow, by a few tenths of an eV or, in the widest, by over 2 eV, so levels may lie further from one edge or both than is given, and one just inside the true gap may be missed.", "The remaining notes are on the crystal's structure and ground state.", "Learned potentials relaxed some other structures of this formula and put them higher, and DFT didn't calculate them, so one may still be lower.", "The ground state's band edges weren't searched for again with spin–orbit coupling, so its gap with that may be too wide."]}, "run_times": {"this_property": ["Our DFT code, r²SCAN single point, 2 runs (6 atoms): 8 s (294 k-points) and 10 s (72 k-points) on 4 vCPUs (Intel Xeon).", "Our DFT code, r²SCAN single point with band energies, 3 runs (6 atoms): from 6 s (72 k-points, bands at 13 k-points) to 8 s (72 k-points, bands at 65 k-points) on 4 vCPUs (Intel Xeon), summing to 20 s.", "Our DFT code, HSE06 single point with band energies (6 atoms, 36 k-points, bands at 1 k-point): 10 s on 16 vCPUs (AMD EPYC).", "Our DFT code, r²SCAN DFPT Γ-point phonons, permittivity and Born charges with their ground state (6 atoms, 72 k-points, 480-point k-mesh for the field's response in a reduced basis, 1,536-point k-mesh for the sum of the electric susceptibility): 11 min on 4 vCPUs (Intel Xeon).", "pydefect, finite-size charge corrections, 23 runs: 2 to 3 s each on 4 vCPUs, summing to 51 s.", "Its runs, timed or not, include those on the perfect crystal, and the semilocal search for the defect's structures."]}}